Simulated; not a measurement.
{"formula": "Li3NbO4", "space_group": "Pmn2_1", "property": "second-order optical susceptibility", "method": {"name": "r²SCAN perturbation theory to third order, for the electrons at low frequency with the ions held", "program": "The DFT code, with our own scripts for the figures over directions", "known_error": "In our tests on 17 crystals with gaps over 1.5 eV in r²SCAN, a main entry was typically 15% from the one measured with infrared light and at worst 3 times it, in NaNO₂, and small entries were far rougher."}, "notes": ["The response has local fields but no excitons, and keeps r²SCAN's own gap, which is about 5.8 eV on its k-mesh, though a mesh can miss the band edges.", "d is half of χ⁽²⁾, in Voigt's notation with x, y and z along a, b and c. Symmetry, and Kleinman's at low frequency, gives the entries that aren't listed, and all change sign in the inverted crystal.", "A powder's d is Kurtz and Perry's root mean square over orientations, which ignores phase matching. The largest d is a size, without its sign.", "Miller's ratio is the powder's d over the cube of the mean linear susceptibility.", "The remaining notes are on the crystal's structure and ground state.", "In a wide-gap oxide of Ti, V, Nb, Ta, Mo or W, the gap in r²SCAN is typically 0 to 15% below the measured edge of absorption, by our tests."], "structure": {"cell": {"a": 6.506, "b": 5.604, "c": 4.895}, "sites": [["Li", "2a", 0, 0.1857, 0], ["Li", "4b", 0.2459, 0.3394, 0.4987], ["Nb", "2a", 0, 0.8365, 0.5058], ["O", "2a", 0, 0.1538, 0.3986], ["O", "2a", 0, 0.8344, 0.8854], ["O", "4b", 0.2355, 0.6757, 0.3977]], "relaxed_in": "r²SCAN", "starting_structure": "a calculated one from the Open Quantum Materials Database"}, "values": {"powder_d_pm_per_V": 1.01, "largest_d_with_pump_and_harmonic_polarised_alike_pm_per_V": 1.17, "light_polarised_for_that_d": "at θ = 58° from z and φ = 0° from x", "d_pm_per_V": {"d31": -1.1, "d32": -1.05, "d33": 0.63}, "refractive_indices_for_light_polarised": {"along a": 1.748, "along b": 1.724, "along c": 1.785}, "miller_ratio_pm_per_V": 0.114}, "ground_state": {"method": "r²SCAN", "program": "dft", "energy_above_hull_meV_per_atom": 21, "magnetic_order": "none"}, "notes_on_the_results": {"notes": ["The remaining notes are on the crystal's structure and ground state.", "The crystal lies 21 meV per atom above another structure of this formula, a measured one (COD 2009724) in space group I-43m."]}, "run_times": {"this_property": ["r²SCAN DFPT Raman tensors and χ⁽²⁾ with their ground state (16 atoms, 36 k-points, further k-points of its own for the field's response): 43 s on 16 vCPUs (AMD EPYC)."]}}